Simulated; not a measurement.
{"property": "adsorption energy", "adsorbate": "W(CO)6", "adsorbate_name": "hexacarbonyltungsten", "adsorbate_formula": "C6O6W", "surface": "bare Pt(111)", "series": ["Adsorption of compounds of W on bare Pt(111), changing the ligands", "Adsorption of W(CO)6 on the close-packed faces of bare metals, changing the metal"], "definition": "The energy of the slab with one adsorbate, less those of the relaxed clean slab and the free adsorbate, so that a negative one means binding. It has no zero-point, thermal or spin–orbit term.", "method": "Plane-wave PAW DFT, with a dipole correction and Gaussian smearing of 0.2 eV, extrapolated to none. r²SCAN+rVV10 relaxed the slabs at a cutoff of 570 eV with a Γ-centred 3×3 mesh. rev-vdW-DF2 and vdW-DF2 each relaxed the lowest structure and its references again, with no search of its own (so a looser form may be lower in it) and with the slab scaled to its own lattice, at 510 eV (570 for vdW-DF2). The free adsorbate is in a box, at Γ with 0.01 eV of smearing, relaxed from a conformer that the learned potential OrbMol chose. The DFT code's cutoffs are the middle of a smooth edge, and its single points have its search for lower electronic states. The slab's runs have no spin, and that with the adsorbate was tested for a magnetic state.", "slab": "The slab was cut from the bulk crystal, with 4 atomic layers. The lowest 2 are held at the bulk's places. Its cell has 64 Pt, and one adsorbate on one side, which is 0.94 per nm².", "search": "The learned potential PET-MAD with D3 and another learned potential proposed poses from 240 starts and 64 further moves. DFT took a few steps in 13 trials, and went on to relax 4. The search was for the whole molecule, and didn't look for its reactions, whose products may lie much lower. Starts were put in contact, so a barrier may lie between the gas and a structure here.", "known_errors": "Against 16 measured energies of NH₃ and small organic molecules on Cu, Ag, Au and Pt, r²SCAN+rVV10 failed our check. It missed them by 0.22 eV on average (31% of their mean), always binding too strongly, and changes between like cases by 0.22 eV (42%). The other methods' errors in the energies were 11% in rev-vdW-DF2, 34% in vdW-DF2 and 55% in RPBE (4 cases). None of those adsorbates had W. Against the RPA on its own structures, on Cu, Ru, Mo and TiN, r²SCAN+rVV10 bound molecules more strongly by 0.42 eV on average (44%, in 38 cases), and atoms and radicals by 0.45 eV (12%, in 17). rev-vdW-DF2 did so by 21% and 13%. In 70 random cases, two searches that were at least as thorough as this one differed by over 0.05 eV in five (by up to 1.2 eV, or about 50%), and in a sixth only one of them found a minimum with the molecule whole. So a lower structure is missed in a few per cent or more. In 25 cases, 1.3 to 2 times the area moved the energy by 0.02 eV on average (1%), and 0.19 at most. On ten metallic faces two more held layers moved CO's and O's energies by 0.06 eV on average (2%), and by 0.13 at most.", "notes": ["The energies here count from the unsheared slab, with the crystal's own stacking."], "doubts": ["Some of these results are doubtful; see the notes after them."], "adsorption_energy_eV": {"r²SCAN+rVV10": -2.79, "rev-vdW-DF2": -2.22, "vdW-DF2": -0.77}, "agreement": "The 3 functionals agree on the sign. They span 2.02 eV, or 72% of r²SCAN+rVV10's value.", "lower_product_from_another_start": {"about": "So in r²SCAN+rVV10 the whole adsorbate is at best metastable. The barrier to this wasn't calculated and may be high, and other products may lie lower.", "binding": "It is split into C5O5W (bonded to the surface's Pt) and CO (bonded to the surface's Pt). Within the adsorbate 1 W–C bond opened.", "energy_from_the_same_zero_eV": {"r²SCAN+rVV10": -4.03, "rev-vdW-DF2": -3.38, "vdW-DF2": -1.61}}, "log10_of_the_desorption_rate_per_s": {"about": "Only an estimate, which takes the binding energy for the barrier. Its prefactor of 1e16 per second is assumed, and could be off by two or three powers of ten. Each 0.1 eV of error in the energy is about another, and r²SCAN+rVV10 mostly binds too strongly, so the true rate is probably higher, and may lie outside the range. A reaction may come first.", "150 °C": {"r²SCAN+rVV10": -17, "range_over_the_functionals": [-17, 7]}, "300 °C": {"r²SCAN+rVV10": -9, "range_over_the_functionals": [-9, 9]}}, "in_r²SCAN+rVV10": {"geometry": {"about": "A bond here is a distance within 0.4 Å of the sum of two covalent radii, or 0.3 Å with H.", "binding": "3 of its C are each bonded to 1 Pt of the surface.", "bonds_to_the_surface": {"adsorbate C (which had bonds to 1 O and 1 W) to surface Pt": {"ang": [1.95, 1.95, 1.95], "bond_index_ICOBI": [0.65, 0.65, 0.65]}}, "height_of_its_lowest_C_over_the_outermost_Pt_ang": 2.08, "its_most_changed_bonds_free_and_adsorbed_ang": {"W–C": [[2.048, 2.278], [2.048, 2.276], [2.048, 2.276], [2.048, 2.006]], "C–O": [[1.142, 1.167], [1.142, 1.167], [1.142, 1.167], [1.142, 1.141]]}, "largest_move_in_the_slab_but_for_H_ang": {"Pt": 0.25}, "shortest_distance_to_its_periodic_images_ang": 5.53}, "parts_of_the_energy_eV": {"straining_the_slab": 0.59, "straining_the_adsorbate": 2.92, "between_its_periodic_images_without_the_slab": 0.0, "joining_the_two_in_those_shapes": -6.3}, "rVV10's_term_within_the_whole_eV": -0.97, "bader_charges_e": {"net_on_the_adsorbate's_atoms": 0.13, "at_its_closest_bonds_before_and_after": {"adsorbate C (which had bonds to 1 O and 1 W)": [0.9, 0.88], "surface Pt": [-0.05, -0.03]}}, "dipole_of_the_free_adsorbate_debye": 0.0, "work_function_clean_and_covered_eV": [5.82, 5.67], "d_band_centre_of_the_clean_site_from_the_fermi_level_eV": {"Pt": -2.36}, "other_relaxed_structures": [{"binding": "3 of its C are each bonded to 1 Pt of the surface.", "closest_bonds": ["adsorbate C (which had bonds to 1 O and 1 W) to surface Pt, 1.95 Å", "adsorbate C (which had bonds to 1 O and 1 W) to surface Pt, 1.95 Å"], "energy_from_the_same_zero_eV": -2.75}], "structure": {"about": "In Å, from the slab's nearest atom, with z along the outward normal.", "cell_ang": [[11.102, 0.0, 0.0], [-5.551, 9.615, 0.0], [0.0, 0.0, 28.0]], "adsorbate": ["W 1.47 -0.85 2.29", "C 2.84 -1.63 3.54", "O 3.60 -2.06 4.28", "C 0.12 -1.64 3.54", "O -0.64 -2.08 4.28", "C 1.48 -3.09 1.87", "O 1.49 -4.07 2.51", "C 1.46 0.72 3.55", "O 1.46 1.59 4.28", "C 3.41 0.28 1.87", "O 4.25 0.77 2.51", "C -0.47 0.27 1.87", "O -1.32 0.75 2.51"], "nearest_atoms_of_the_slab": ["Pt 0.00 0.00 0.00", "Pt 2.94 0.00 0.00", "Pt 1.47 -2.55 0.00", "Pt -2.74 -0.05 -0.27", "Pt 4.27 2.40 -0.27", "Pt 2.89 -4.90 -0.27", "Pt -1.33 2.40 -0.27", "Pt 5.68 -0.05 -0.27", "Pt 0.05 -4.90 -0.27", "Pt 1.47 2.41 -0.23", "Pt -1.35 -2.48 -0.23", "Pt 4.29 -2.48 -0.23"]}}, "as_the_other_functionals_relaxed_it": {"rev-vdW-DF2": {"lattice_longer_by_percent": 0.7, "bond_from_its_C_to_Pt_ang": 1.97}, "vdW-DF2": {"lattice_longer_by_percent": 4.9, "bond_from_its_C_to_Pt_ang": 2.0}}, "orbital_levels_from_the_vacuum_eV": {"about": "An empty level within 1.2 eV of the vacuum is left out.", "r²SCAN+rVV10": {"free_adsorbate": {"highest_filled": -6.6, "lowest_empty": -2.74}}}, "notes_on_the_results": {"doubts": ["In r²SCAN+rVV10, the DFT code gave the warning unconfirmed_nonmagnetic_state for the slab with the adsorbate."]}, "runs_below": "They are those on the slab with its adsorbate, and any that ran out of memory. The references' had like inputs, and are left out with their warnings. The first steps were stopped after six on purpose, which the DFT code can call a failure.", "run_times": ["relaxations with a learned potential, and not DFT (77 atoms): 45 s on one shared H100.", "search for poses with the learned potential PET-MAD-S 1.6.0 and D3 (77 atoms): 1,437 s on 16 vCPUs (AMD EPYC).", "r²SCAN+rVV10 first steps from several poses in the DFT code, 4 runs (77 atoms): 1,510 to 2,374 s each on 8 vCPUs (AMD EPYC, Intel Xeon).", "r²SCAN+rVV10 relaxation, 3 runs (77 atoms): 200 to 2,557 s each on 8 vCPUs (AMD EPYC, Intel Xeon).", "r²SCAN+rVV10 single point (77 atoms): 4,522 s on 16 vCPUs (Intel Xeon).", "r²SCAN+rVV10 single point, 2 runs (77 atoms): 497 to 677 s each on 8 vCPUs (AMD EPYC, Intel Xeon).", "rev-vdW-DF2 relaxation, 2 runs (77 atoms): 374 to 444 s each on 8 vCPUs (Intel Xeon).", "rev-vdW-DF2 single point, 2 runs (77 atoms): 125 to 156 s each on 8 vCPUs (AMD EPYC, Intel Xeon).", "vdW-DF2 relaxation, 2 runs (77 atoms): 653 to 702 s each on 8 vCPUs (Intel Xeon).", "vdW-DF2 single point, 2 runs (77 atoms): 86 to 232 s each on 16 vCPUs (AMD EPYC, Intel Xeon)."]}